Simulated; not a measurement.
{"formula": "Na3B6O10Br", "space_group": "Pnma", "property": "electric field gradients and quadrupole couplings", "method": {"name": "r²SCAN", "program": "dft", "known_error": "In our tests on 74 crystals, 83 quadrupole couplings of various elements lay typically 10% from the measured ones, and within 25% four times in five, though small ones can be far off."}, "notes": ["The gradients are for atoms at rest. Vzz is the tensor's principal value of largest size. A coupling is the size of eQVzz/h, for the isotope's tabulated quadrupole moment Q (Stone, IAEA, INDC(NDS)-0833, 2021). A site's number counts its element's sites in the structure's order.", "The remaining notes are on the crystal's structure and ground state.", "The gap in r²SCAN is typically 20 to 30% too narrow, by our tests."], "caution": "Some of these results are doubtful; see the notes after them.", "values": {"sites": {"Na1": {"Vzz_1e21_V_per_m2": -1.33, "asymmetry": 0.68, "isotope": "23Na", "quadrupole_coupling_size_MHz": 3.35, "highest_NQR_line_MHz": 1.8}, "Na2": {"Vzz_1e21_V_per_m2": 1.47, "asymmetry": 0.82, "isotope": "23Na", "quadrupole_coupling_size_MHz": 3.7, "highest_NQR_line_MHz": 2.05}, "Na3": {"Vzz_1e21_V_per_m2": 1.06, "asymmetry": 0.41, "isotope": "23Na", "quadrupole_coupling_size_MHz": 2.66, "highest_NQR_line_MHz": 1.37}, "B1": {"Vzz_1e21_V_per_m2": 2.77, "asymmetry": 0.17, "isotope": "11B", "quadrupole_coupling_size_MHz": 2.72, "highest_NQR_line_MHz": 1.36}, "B2": {"Vzz_1e21_V_per_m2": 0.63, "asymmetry": 0.46, "isotope": "11B", "quadrupole_coupling_size_MHz": 0.617, "highest_NQR_line_MHz": 0.319}, "B3": {"Vzz_1e21_V_per_m2": 0.58, "asymmetry": 0.12, "isotope": "11B", "quadrupole_coupling_size_MHz": 0.567, "highest_NQR_line_MHz": 0.284}, "B4": {"Vzz_1e21_V_per_m2": 2.51, "asymmetry": 0.07, "isotope": "11B", "quadrupole_coupling_size_MHz": 2.47, "highest_NQR_line_MHz": 1.24}, "O1": {"Vzz_1e21_V_per_m2": -10.7, "asymmetry": 0.85, "isotope": "17O", "quadrupole_coupling_size_MHz": 6.62, "highest_NQR_line_MHz": 1.79}, "O2": {"Vzz_1e21_V_per_m2": -13.0, "asymmetry": 0.0, "isotope": "17O", "quadrupole_coupling_size_MHz": 8.02, "highest_NQR_line_MHz": 2.41}, "O3": {"Vzz_1e21_V_per_m2": 8.16, "asymmetry": 0.17, "isotope": "17O", "quadrupole_coupling_size_MHz": 5.05, "highest_NQR_line_MHz": 1.51}, "O4": {"Vzz_1e21_V_per_m2": 8.47, "asymmetry": 0.05, "isotope": "17O", "quadrupole_coupling_size_MHz": 5.25, "highest_NQR_line_MHz": 1.57}, "O5": {"Vzz_1e21_V_per_m2": 7.96, "asymmetry": 0.25, "isotope": "17O", "quadrupole_coupling_size_MHz": 4.93, "highest_NQR_line_MHz": 1.46}, "O6": {"Vzz_1e21_V_per_m2": 9.93, "asymmetry": 0.47, "isotope": "17O", "quadrupole_coupling_size_MHz": 6.15, "highest_NQR_line_MHz": 1.77}, "Br": {"Vzz_1e21_V_per_m2": -6.93, "asymmetry": 0.28, "Vzz_axis": "at 75° to its shortest bond (to Na)", "isotope": "79Br", "quadrupole_coupling_size_MHz": 51.7, "highest_NQR_line_MHz": 26.2}}}, "structure": {"cell": {"a": 12.805, "b": 9.895, "c": 7.492}, "sites": [["Na", "4a", 0, 0, 0], ["Na", "4b", 0, 0, 0.5], ["Na", "4c", 0.1918, 0.25, 0.0957], ["B", "4c", 0.0064, 0.25, 0.7554], ["B", "4c", 0.182, 0.25, 0.619], ["B", "8d", 0.1607, 0.6186, 0.2491], ["B", "8d", 0.2274, 0.0188, 0.5167], ["O", "4c", 0.1124, 0.25, 0.774], ["O", "4c", 0.2942, 0.25, 0.6817], ["O", "8d", 0.0464, 0.6298, 0.253], ["O", "8d", 0.1646, 0.1296, 0.5108], ["O", "8d", 0.1858, 0.5112, 0.1238], ["O", "8d", 0.2034, 0.5956, 0.4246], ["Br", "4c", 0.4619, 0.25, 0.2894]], "relaxed_in": "r²SCAN", "starting_structure": "a calculated one from the Materials Project"}, "ground_state": {"method": "r²SCAN", "program": "dft", "energy_above_hull_meV_per_atom": 0, "magnetic_order": "none"}, "notes_on_the_results": {"notes": ["By Löwdin's projections, Br's p orbital along the axis of Vzz holds 1.93 electrons, and the two across it 1.90 each on average. These counts move charge from anions to cations, so they compare only between sites with like neighbours, and to about 0.03 electron. In our tests an imbalance of under 0.2 electron followed the gradient poorly.", "Where the asymmetry is near 1, Vzz's sign and axis say little.", "The remaining notes are on the crystal's structure and ground state.", "The crystal's relaxation moved far from the starting structure."]}, "run_times": {"this_property": ["r²SCAN single point with electric field gradients (80 atoms, 54 k-points): 33 s on 16 vCPUs (AMD EPYC).", "r²SCAN single point (80 atoms, 54 k-points): 48 s on 16 vCPUs (AMD EPYC).", "Together these used 22 vCPU-minutes."]}}